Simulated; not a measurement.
{"formula": "K2NpI6", "space_group": "R-3", "property": "band gap", "method": {"name": "HSE06, without phonons or spin–orbit coupling", "program": "dft", "known_error": "We have no test on such magnets, and in our tests on four magnetic dioxides of actinides HSE06 missed the measured gap by 0.3 eV on average."}, "notes": ["Whether the gap is direct is judged in the zone of the magnetic cell, which is twice as large as the crystal's primitive cell and folds its bands.", "Spin–orbit coupling, which is left out, splits a partly filled f shell, and may change this gap markedly.", "The remaining notes are on the crystal's structure and ground state.", "A partly filled 5f shell has several states in r²SCAN, and a calculation can end in one that is up to 0.1 eV per atom above the lowest, with another gap and another ranking of the magnetic orders.", "The ground state's moments on neptunium are the spins alone, without the orbital moments that spin–orbit coupling brings. The real moments on neptunium, and their order, may be quite different, or they may vanish.", "r²SCAN puts the filled 5f levels of neptunium too high and the empty ones too low, so the real gap may be much wider than r²SCAN's, as it was by 1.5 to 2 eV in our tests of three dioxides.", "r²SCAN+rVV10 can choose the wrong magnetic order, or give one to a crystal that really has none."], "caution": "The crystal's structure or ground state is in some doubt; see the notes after the results.", "values": {"band_gap_eV": 2.38, "gap_type": "indirect, but nearly direct", "least_direct_gap_eV": 2.4, "band_gap_with_spin_orbit_eV": null}, "structure": {"cell": {"a": 8.281, "c": 19.811}, "sites": [["K", "6c", 0, 0, 0.2842], ["Np", "3a", 0, 0, 0], ["I", "18f", 0.0774, 0.3285, 0.0862]], "relaxed_in": "r²SCAN+rVV10", "starting_structure": "a calculated one, made by putting other elements into a structure from the Materials Project or the Crystallography Open Database and relaxing it with the learned potential PET-OMat"}, "ground_state": {"method": "r²SCAN+rVV10", "program": "dft", "energy_above_hull_meV_per_atom": 22, "band_gap_eV": 1.47, "band_gap_with_spin_orbit_eV": 1.27, "magnetic_order": "antiferromagnetic"}, "notes_on_the_results": {"notes": ["HSE06 with spin–orbit coupling isn't set up here for magnets. The change that the coupling makes in r²SCAN+rVV10 would leave a gap of 2.18 eV, but what it does to this partly filled shell there needn't hold in HSE06.", "The remaining notes are on the crystal's structure and ground state.", "The crystal's relaxation moved far from the starting structure.", "The crystal lies 22 meV per atom above another structure of this formula, one from Alexandria in space group P2_1/c.", "The spins lie 8.2 Å or more apart and hardly couple, so they would be paramagnetic at all but the lowest temperatures.", "The ground state's band edges weren't searched for again with spin–orbit coupling, so its gap with that may be too wide."]}, "run_times": {"this_property": ["HSE06 single point with band energies, 2 runs (18 atoms, 16 k-points, bands at 2 k-points, spin-polarised): 6.9 to 8.7 min each on 32 vCPUs.", "PBEsol+U single point, 3 runs (18 atoms, 4 k-points, spin-polarised): 25 s to 3.4 min each on 4 vCPUs (AMD EPYC), summing to 4.7 min.", "PBEsol+U search for the lowest filling of the orbitals (18 atoms, 4 k-points, spin-polarised, light settings): 3.5 min on 4 vCPUs (AMD EPYC).", "Together these used 8.8 vCPU-hours."]}}